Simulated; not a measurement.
{"formula": "MgIr4Ga3", "space_group": "P4/mmm", "property": "Mössbauer parameters", "of": {"nucleus": "193Ir"}, "method": {"name": "r²SCAN", "program": "dft", "known_error": "These runs use's own PAW data, which differ from the ground state's."}, "notes": ["Spin–orbit coupling is left out, which can move the gradients at and beside Ir. In our tests it moved some heavy elements' by next to nothing, and Bi's in Bi₂Se₃ by over half."], "structure": {"cell": {"a": 4.279, "c": 6.074}, "sites": [["Mg", "1a", 0, 0, 0], ["Ir", "4i", 0, 0.5, 0.2571], ["Ga", "1b", 0, 0, 0.5], ["Ga", "1c", 0.5, 0.5, 0], ["Ga", "1d", 0.5, 0.5, 0.5]], "relaxed_in": "r²SCAN", "starting_structure": "a calculated one from the Alexandria database"}, "values": {"sites": {"Ir": {"isomer_shift_mm_per_s": -1.05, "quadrupole_splitting_mm_per_s": -0.2, "Vzz_1e21_V_per_m2": -1.28, "asymmetry": 0.06, "Vzz_axis": "at right angles to c"}}}, "ground_state": {"method": "r²SCAN", "program": "dft", "energy_above_hull_meV_per_atom": 0, "magnetic_order": "none"}, "notes_on_the_results": {"notes": ["The parameters are for atoms at rest. Velocities are for the γ ray of 73 keV. The splitting has the sign of eQVzz, for the ground level's tabulated quadrupole moment Q of +751 mb (Stone, IAEA, INDC(NDS)-0833, 2021).", "At Ir, a coarser mesh of k-points changes the quadrupole splitting by 0.03 mm/s.", "By Löwdin's projections in the DFT code, Ir's d orbitals hold 8.23 electrons, and dxy + dx²−y² − (dxz + dyz)/2 − dz² is −0.06, with z along the axis of Vzz. These counts move charge from anions to cations, so they compare only between sites with like neighbours, and to about 0.03 electron. A positive imbalance makes Vzz more positive, but uneven p orbitals, which aren't counted, often outweigh it.", "The isomer shift is against Ir metal, from the density at the nucleus by a straight line that is fitted to the measured shifts of 7 sites. So few sites make the known error itself unsure, and five of them are complex ions, which we calculated in salts of our own choice."]}, "run_times": {"this_property": ["r²SCAN single point with electric field gradients (8 atoms, 3,528 k-points): 44 s on 4 vCPUs (Intel Xeon).", "r²SCAN single point with electric field gradients on a coarser k-mesh as a check (8 atoms, 1,694 k-points): 36 s on 4 vCPUs (Intel Xeon).", "r²SCAN single point (8 atoms, 768 k-points): 18 s on 4 vCPUs (AMD EPYC).", "Together these used 6.5 vCPU-minutes."]}}